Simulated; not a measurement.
{"formula": "SrCuGaF6", "space_group": "C2", "property": "second-order optical susceptibility", "method": {"name": "r²SCAN perturbation theory to third order, for the electrons at low frequency with the ions held", "program": "The DFT code, with our own scripts for the figures over directions", "known_error": "In our tests on CdTe, ZnGeP₂, GaAs and ZnO, whose gaps in r²SCAN are under 1.5 eV, the largest entries were 1.2, 1.2, 1.35 and 3.2 times those measured with infrared light (ZnO's by Zu et al., arXiv:2304.14532), and a smaller entry was far rougher."}, "notes": ["The response has local fields but no excitons, and keeps r²SCAN's own gap, which is about 1.2 eV on its k-mesh, though a mesh can miss the band edges.", "d is half of χ⁽²⁾, in Voigt's notation with x along a, y along b and z normal to both. Symmetry, and Kleinman's at low frequency, gives the entries that aren't listed, and all change sign in the inverted crystal.", "A powder's d is Kurtz and Perry's root mean square over orientations, which ignores phase matching. The largest d is a size, without its sign.", "Miller's ratio is the powder's d over the cube of the mean linear susceptibility.", "Copper's filled 3d levels lie too high in r²SCAN, which often makes the gap far too narrow, so the electrons' response may be several times too large.", "The remaining notes are on the crystal's structure and ground state.", "r²SCAN puts Cu's and Ag's filled d levels too high, so such a compound's gap is typically 1 to 2 eV too narrow, and can close."], "caution": "Some of these results are doubtful; see the notes after them.", "structure": {"cell": {"a": 5.4, "b": 9.529, "c": 5.029, "beta": 92.37}, "sites": [["Sr", "2a", 0, 0, 0], ["Cu", "2b", 0, 0.3343, 0.5], ["Ga", "2b", 0, 0.673, 0.5], ["F", "4c", 0.1687, 0.5364, 0.3066], ["F", "4c", 0.1676, 0.8202, 0.3128], ["F", "4c", 0.24, 0.1802, 0.2406]], "relaxed_in": "r²SCAN", "starting_structure": "a calculated one from the Alexandria database"}, "values": {"powder_d_pm_per_V": 2.37, "largest_d_with_pump_and_harmonic_polarised_alike_pm_per_V": 5.25, "light_polarised_for_that_d": "along b", "d_pm_per_V": {"d22": -5.25, "d16": -0.39, "d23": -0.36, "d14": 0.07}, "refractive_indices_for_light_polarised": {"at θ = 30° from z and φ = 0° from x": 1.497, "at θ = 60° from z and φ = 180° from x": 1.529, "along b": 1.554}, "miller_ratio_pm_per_V": 1.003}, "ground_state": {"method": "r²SCAN", "program": "dft", "energy_above_hull_meV_per_atom": 119, "magnetic_order": "none"}, "notes_on_the_results": {"notes": ["A polar vibration, at 18 cm⁻¹, is too near zero to tell whether the crystal would distort."]}, "run_times": {"this_property": ["r²SCAN DFPT Raman tensors and χ⁽²⁾ with their ground state (9 atoms, 5×5×5 k-mesh, further k-points of its own for the field's response): 93 s on 16 vCPUs (AMD EPYC)."]}}